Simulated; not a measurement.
{"material": "amorphous Ta₀.₉Sr₀.₁O₁.₇₁N₀.₄₃ on InP", "family": "amorphous insulators on silicon, germanium and other cubic channels", "design": {"channel": "InP", "host": "Ta", "guest": "Sr", "share": 0.1, "nitrogen": 0.2}, "what": "one periodic stack of amorphous Ta₀.₉Sr₀.₁O₁.₇₁N₀.₄₃ and InP(001), with two interfaces", "formula": "In48Sr4Ta39N21O82P40", "method": "A stack is periodic, with two abrupt interfaces on InP(001), and has no native oxide, interlayer, hydrogen or fixed charge. Both of the channel's faces end in In. The insulator has just enough extra anions to take the electrons of the faces' cut bonds. The insulator was melted and quenched between the faces by the learned potential PET-MAD, with every mass set to 25 u, under restraints that keep the channel whole, its back bonds free of anions, the anions apart and the film unpolarised. Then r²SCAN relaxed it for up to about eight steps at one k-point, with the channel's inner planes held, and lined up the two sides by the potentials at their atoms. The insulator's edges are medians over 6 cells of the glass alone, which PET-MAD quenched and r²SCAN relaxed. They are from PBE0 with 1/ε∞ of exact exchange, in one snapshot of PET-MAD's zero-point and 300 K vibrations. The channel's edges are HSE06's at r²SCAN's lattice, with the valence edge raised as spin–orbit coupling raises r²SCAN's. The code is our DFT code, but for the channel's lattice and spin–orbit shift and the glass's ε∞, which are VASP's.", "check_against_measurements": {"summary": "This method failed its check, against internal photoemission from one group on 12 channels and photoemission from seven groups on silicon. Between channels, a change in the insulator's conduction edge over the channel's valence edge was 0.68 eV off (root mean square), where 0.5 was allowed and predicting no change gives 0.70. A change of insulator was 0.69 eV off for electrons, against 0.64, and 0.87 for holes, against 0.92. Without silica, both were about twice as far off as predicting no change. Against internal photoemission, the conduction edges of insulators other than silica lay 0.5 eV too low on silicon, on average, and 0.5 eV too high on germanium. Barriers for holes were 0.7 eV too high on average, and Al₂O₃'s and HfO₂'s on silicon 0.9 to 2.3 eV too high. Nine of the alloy channels weren't compared, SiGe among them. The channel's gap, which the barrier for electrons subtracts, is unchecked, as are the density, the permittivity and the bonds.", "properties": {}}, "caveats": ["The potential feels no long-range field, and it sets where the ions near the interface end up, and so the interface's dipole. Melting eight pairs again in r²SCAN moved their mean barriers by up to 0.7 eV, and the standard errors leave that out.", "A stack has a gap if r²SCAN gives it over 0.3 eV at its one k-point. The others are averaged in, and the mean is unsound if they are the majority.", "By our own rule, a cell is partly crystallised if its cations' strongest Bragg peak is over half a perfect crystal's. Glassy ones have 0.15 to 0.4 of it, and some lie between.", "The hybrid's gaps of these glasses can miss those of real films by about 2 eV either way. Silica's is 9.9 eV against a measured 8.9 (Afanas'ev and Stesmans, 2000)."], "this_stack": {"electron_barrier_ev": 1.838, "hole_barrier_ev": 1.189, "r2scan_gap_at_one_k_point_ev": 1.716}, "mean_of_all_stacks": {"electron_barrier_ev": 1.548, "hole_barrier_ev": 1.48, "percent_with_a_gap": 100.0}, "partly_crystallised": false, "strongest_bragg_peak_of_the_cations": 0.214, "mean_atom_of_the_channel_faces": {"bonds_to_insulator_anions": 2.312, "bonds_to_insulator_cations": 0.125, "bonds_along_the_face": 0.0, "share_with_under_four_bonds": 0.0}, "largest_force_left_ev_angstrom": 0.062, "quench_ps": 13.8, "structure_from_learned_potential": {"lattice_angstrom": [[11.81, 0.0, 0.0], [0.0, 11.81, 0.0], [0.0, 0.0, 33.193]], "sites_fractional": [["In", 0.0356, 0.0234, 0.4608], ["In", 0.2729, 0.2733, 0.4508], ["In", 0.9861, 0.5039, 0.427], ["In", 0.2393, 0.7401, 0.4269], ["In", 0.5115, 0.0266, 0.4465], ["In", 0.7445, 0.2437, 0.4476], ["In", 0.4712, 0.4946, 0.4423], ["In", 0.7453, 0.7726, 0.4588], ["P", 0.1248, 0.3684, 0.3972], ["P", 0.3716, 0.1315, 0.4022], ["P", 0.1136, 0.8906, 0.3997], ["P", 0.3708, 0.6116, 0.3903], ["P", 0.6256, 0.3811, 0.4012], ["P", 0.8816, 0.1191, 0.4083], ["P", 0.6303, 0.884, 0.4044], ["P", 0.8524, 0.6472, 0.4011], ["In", 0.9936, 0.2424, 0.3564], ["In", 0.2512, 0.0029, 0.3562], ["In", 0.9969, 0.7553, 0.356], ["In", 0.2406, 0.4897, 0.3509], ["In", 0.5026, 0.2537, 0.3569], ["In", 0.7558, 0.003, 0.3579], ["In", 0.5051, 0.7544, 0.3569], ["In", 0.7453, 0.5007, 0.3554], ["P", 0.125, 0.125, 0.3113], ["P", 0.375, 0.375, 0.3113], ["P", 0.125, 0.625, 0.3113], ["P", 0.375, 0.875, 0.3113], ["P", 0.625, 0.125, 0.3113], ["P", 0.875, 0.375, 0.3113], ["P", 0.625, 0.625, 0.3113], ["P", 0.875, 0.875, 0.3113], ["In", 0.0, 0.0, 0.2668], ["In", 0.25, 0.25, 0.2668], ["In", 0.0, 0.5, 0.2668], ["In", 0.25, 0.75, 0.2668], ["In", 0.5, 0.0, 0.2668], ["In", 0.75, 0.25, 0.2668], ["In", 0.5, 0.5, 0.2668], ["In", 0.75, 0.75, 0.2668], ["P", 0.125, 0.375, 0.2224], ["P", 0.375, 0.125, 0.2224], ["P", 0.125, 0.875, 0.2224], ["P", 0.375, 0.625, 0.2224], ["P", 0.625, 0.375, 0.2224], ["P", 0.875, 0.125, 0.2224], ["P", 0.625, 0.875, 0.2224], ["P", 0.875, 0.625, 0.2224], ["In", 0.0, 0.25, 0.1779], ["In", 0.25, 0.0, 0.1779], ["In", 0.0, 0.75, 0.1779], ["In", 0.25, 0.5, 0.1779], ["In", 0.5, 0.25, 0.1779], ["In", 0.75, 0.0, 0.1779], ["In", 0.5, 0.75, 0.1779], ["In", 0.75, 0.5, 0.1779], ["P", 0.125, 0.125, 0.1334], ["P", 0.375, 0.375, 0.1334], ["P", 0.125, 0.625, 0.1334], ["P", 0.375, 0.875, 0.1334], ["P", 0.625, 0.125, 0.1334], ["P", 0.875, 0.375, 0.1334], ["P", 0.625, 0.625, 0.1334], ["P", 0.875, 0.875, 0.1334], ["In", 0.0076, 0.9915, 0.0894], ["In", 0.2548, 0.2433, 0.0887], ["In", 0.0022, 0.4942, 0.0906], ["In", 0.2567, 0.7448, 0.0877], ["In", 0.4977, 0.0025, 0.0885], ["In", 0.7548, 0.2457, 0.0882], ["In", 0.4982, 0.5013, 0.0898], ["In", 0.7533, 0.7472, 0.0889], ["P", 0.1124, 0.3558, 0.0451], ["P", 0.3926, 0.1388, 0.0433], ["P", 0.1307, 0.8686, 0.0414], ["P", 0.3868, 0.6254, 0.0417], ["P", 0.6306, 0.3811, 0.0457], ["P", 0.8907, 0.122, 0.0452], ["P", 0.6196, 0.8698, 0.0439], ["P", 0.8978, 0.6332, 0.0477], ["In", 0.0243, 0.2177, 0.9919], ["In", 0.2643, 0.0053, 0.0055], ["In", 0.0481, 0.7165, 0.9927], ["In", 0.2478, 0.4875, 0.0114], ["In", 0.5057, 0.3041, 0.9898], ["In", 0.7695, 0.9822, 0.0087], ["In", 0.5291, 0.7536, 0.9873], ["In", 0.7612, 0.5189, 0.0083], ["O", 0.7288, 0.0232, 0.6751], ["Ta", 0.7934, 0.8144, 0.7484], ["Ta", 0.3003, 0.2277, 0.9421], ["O", 0.2058, 0.9486, 0.9006], ["Ta", 0.8428, 0.9695, 0.5394], ["Ta", 0.8184, 0.1139, 0.9133], ["Ta", 0.843, 0.6462, 0.6711], ["N", 0.2467, 0.6329, 0.7165], ["N", 0.4725, 0.555, 0.8593], ["O", 0.1723, 0.7131, 0.6507], ["N", 0.1861, 0.1212, 0.961], ["O", 0.9245, 0.6539, 0.9538], ["Ta", 0.5474, 0.2962, 0.5095], ["O", 0.0252, 0.2308, 0.5719], ["O", 0.6208, 0.7582, 0.504], ["O", 0.5938, 0.1652, 0.475], ["Ta", 0.4538, 0.786, 0.4952], ["N", 0.4343, 0.9905, 0.7527], ["Ta", 0.7639, 0.6574, 0.8453], ["O", 0.9452, 0.0673, 0.5152], ["O", 0.9488, 0.3394, 0.6503], ["Ta", 0.065, 0.59, 0.8156], ["Ta", 0.5408, 0.7216, 0.6315], ["Ta", 0.5866, 0.5914, 0.5313], ["O", 0.2106, 0.074, 0.7855], ["N", 0.9734, 0.1726, 0.9343], ["Ta", 0.8435, 0.4343, 0.5196], ["Ta", 0.3626, 0.6559, 0.8248], ["Ta", 0.1329, 0.5678, 0.6841], ["O", 0.8497, 0.8327, 0.6868], ["O", 0.9456, 0.9913, 0.8953], ["N", 0.433, 0.695, 0.9395], ["O", 0.3218, 0.3473, 0.9796], ["O", 0.8572, 0.9694, 0.7527], ["O", 0.3368, 0.0788, 0.5974], ["O", 0.1152, 0.899, 0.4971], ["Ta", 0.3765, 0.3492, 0.7678], ["O", 0.9231, 0.7052, 0.6221], ["O", 0.1035, 0.4178, 0.5516], ["O", 0.6909, 0.661, 0.9762], ["O", 0.4795, 0.2212, 0.5562], ["N", 0.429, 0.3454, 0.4756], ["Ta", 0.5113, 0.1059, 0.7873], ["Ta", 0.5609, 0.4452, 0.8263], ["O", 0.1562, 0.4104, 0.6903], ["N", 0.1835, 0.6675, 0.4808], ["O", 0.6033, 0.8888, 0.6237], ["N", 0.5501, 0.4366, 0.9432], ["O", 0.9443, 0.3116, 0.4973], ["Ta", 0.5009, 0.8481, 0.7758], ["O", 0.3935, 0.8194, 0.4459], ["O", 0.5047, 0.6928, 0.7939], ["O", 0.0881, 0.5274, 0.6252], ["Ta", 0.1132, 0.5369, 0.5076], ["Ta", 0.3053, 0.7687, 0.6942], ["Sr", 0.1588, 0.8961, 0.8253], ["O", 0.4455, 0.1767, 0.9468], ["O", 0.1157, 0.8412, 0.5805], ["O", 0.5502, 0.9608, 0.8178], ["O", 0.1115, 0.1171, 0.8556], ["O", 0.5391, 0.5923, 0.6629], ["N", 0.292, 0.7033, 0.8779], ["O", 0.8301, 0.75, 0.8873], ["Ta", 0.6975, 0.4074, 0.9158], ["Ta", 0.8421, 0.452, 0.7866], ["Ta", 0.7566, 0.8932, 0.6432], ["N", 0.6911, 0.5284, 0.8089], ["Ta", 0.3206, 0.8368, 0.9192], ["O", 0.6483, 0.8436, 0.9311], ["O", 0.054, 0.736, 0.8023], ["N", 0.6446, 0.8497, 0.7465], ["O", 0.6039, 0.3551, 0.8685], ["Sr", 0.5828, 0.5862, 0.7356], ["O", 0.334, 0.8002, 0.5343], ["O", 0.7112, 0.7276, 0.6448], ["N", 0.108, 0.6409, 0.5538], ["O", 0.397, 0.1322, 0.8331], ["O", 0.3966, 0.3065, 0.6326], ["O", 0.6339, 0.7665, 0.8528], ["O", 0.7131, 0.0194, 0.8795], ["O", 0.1413, 0.5691, 0.9709], ["O", 0.5576, 0.4361, 0.5465], ["O", 0.8444, 0.3202, 0.8099], ["O", 0.0073, 0.4938, 0.7755], ["O", 0.3577, 0.8903, 0.9713], ["O", 0.5168, 0.302, 0.7962], ["O", 0.1902, 0.2987, 0.6186], ["O", 0.2414, 0.9088, 0.7138], ["Ta", 0.0783, 0.0664, 0.908], ["O", 0.8577, 0.8644, 0.9738], ["Ta", 0.2511, 0.189, 0.8324], ["O", 0.8086, 0.7544, 0.8004], ["O", 0.8889, 0.417, 0.5731], ["O", 0.244, 0.2372, 0.5391], ["Ta", 0.2716, 0.3044, 0.6729], ["O", 0.3397, 0.81, 0.8063], ["O", 0.7764, 0.6612, 0.7236], ["O", 0.437, 0.7747, 0.7245], ["N", 0.7135, 0.3443, 0.4995], ["O", 0.7938, 0.5065, 0.6553], ["O", 0.8443, 0.9285, 0.5978], ["O", 0.843, 0.8545, 0.5012], ["Sr", 0.571, 0.4209, 0.6233], ["O", 0.7264, 0.5491, 0.8928], ["Ta", 0.0337, 0.3674, 0.6042], ["N", 0.248, 0.1621, 0.6941], ["O", 0.0833, 0.5722, 0.8756], ["Ta", 0.1864, 0.6143, 0.9143], ["O", 0.7459, 0.569, 0.522], ["O", 0.3923, 0.7748, 0.6446], ["O", 0.7437, 0.0874, 0.9597], ["O", 0.7679, 0.2586, 0.9019], ["Ta", 0.8005, 0.7448, 0.9437], ["N", 0.2493, 0.3194, 0.8007], ["O", 0.7085, 0.0369, 0.5397], ["O", 0.2302, 0.5784, 0.8094], ["Ta", 0.7698, 0.083, 0.7275], ["O", 0.1343, 0.1675, 0.4748], ["O", 0.4371, 0.4937, 0.7841], ["N", 0.9603, 0.5315, 0.4894], ["O", 0.9878, 0.6163, 0.6977], ["O", 0.264, 0.2518, 0.8879], ["O", 0.2961, 0.4922, 0.9187], ["N", 0.779, 0.4254, 0.7341], ["Ta", 0.0737, 0.7035, 0.6052], ["Ta", 0.8102, 0.3488, 0.6859], ["Ta", 0.0856, 0.2667, 0.5197], ["Ta", 0.1751, 0.7835, 0.5267], ["O", 0.6799, 0.3004, 0.6634], ["O", 0.7903, 0.4097, 0.9617], ["O", 0.4465, 0.9081, 0.8915], ["O", 0.8579, 0.205, 0.7124], ["O", 0.4934, 0.9446, 0.5016], ["O", 0.1691, 0.7614, 0.9401], ["N", 0.538, 0.664, 0.5793], ["O", 0.8996, 0.572, 0.8338], ["N", 0.4718, 0.6121, 0.4907], ["O", 0.3707, 0.3808, 0.7116], ["O", 0.397, 0.188, 0.7527], ["Sr", 0.5198, 0.0087, 0.5693], ["Ta", 0.2875, 0.0553, 0.7358], ["Ta", 0.4478, 0.5467, 0.9168], ["O", 0.1693, 0.3924, 0.4845], ["Ta", 0.3313, 0.224, 0.5854], ["Ta", 0.605, 0.8996, 0.8804], ["N", 0.6521, 0.1266, 0.7609]]}, "structure_after_r2scan": {"lattice_angstrom": [[11.81, 0.0, 0.0], [0.0, 11.81, 0.0], [0.0, 0.0, 33.193]], "sites_fractional": [["In", 0.0372, 0.0059, 0.4571], ["In", 0.2609, 0.2679, 0.449], ["In", 0.9936, 0.5208, 0.4302], ["In", 0.2382, 0.7275, 0.4284], ["In", 0.5045, 0.0218, 0.4483], ["In", 0.737, 0.24, 0.4501], ["In", 0.4726, 0.4899, 0.4415], ["In", 0.7419, 0.7817, 0.4595], ["P", 0.122, 0.3754, 0.3982], ["P", 0.3694, 0.1295, 0.4024], ["P", 0.1197, 0.8824, 0.3984], ["P", 0.3731, 0.6087, 0.3896], ["P", 0.6272, 0.3778, 0.4009], ["P", 0.878, 0.1167, 0.4102], ["P", 0.6265, 0.8864, 0.4047], ["P", 0.8522, 0.6527, 0.4027], ["In", 0.9926, 0.2431, 0.3581], ["In", 0.2522, 0.002, 0.3557], ["In", 0.9964, 0.754, 0.3554], ["In", 0.2399, 0.4886, 0.3507], ["In", 0.5017, 0.2519, 0.3571], ["In", 0.7555, 0.0039, 0.3583], ["In", 0.5048, 0.7546, 0.3572], ["In", 0.7475, 0.5014, 0.3562], ["P", 0.125, 0.125, 0.3113], ["P", 0.375, 0.375, 0.3113], ["P", 0.125, 0.625, 0.3113], ["P", 0.375, 0.875, 0.3113], ["P", 0.625, 0.125, 0.3113], ["P", 0.875, 0.375, 0.3113], ["P", 0.625, 0.625, 0.3113], ["P", 0.875, 0.875, 0.3113], ["In", 0.0, 0.0, 0.2668], ["In", 0.25, 0.25, 0.2668], ["In", 0.0, 0.5, 0.2668], ["In", 0.25, 0.75, 0.2668], ["In", 0.5, 0.0, 0.2668], ["In", 0.75, 0.25, 0.2668], ["In", 0.5, 0.5, 0.2668], ["In", 0.75, 0.75, 0.2668], ["P", 0.125, 0.375, 0.2224], ["P", 0.375, 0.125, 0.2224], ["P", 0.125, 0.875, 0.2224], ["P", 0.375, 0.625, 0.2224], ["P", 0.625, 0.375, 0.2224], ["P", 0.875, 0.125, 0.2224], ["P", 0.625, 0.875, 0.2224], ["P", 0.875, 0.625, 0.2224], ["In", 0.0, 0.25, 0.1779], ["In", 0.25, 0.0, 0.1779], ["In", 0.0, 0.75, 0.1779], ["In", 0.25, 0.5, 0.1779], ["In", 0.5, 0.25, 0.1779], ["In", 0.75, 0.0, 0.1779], ["In", 0.5, 0.75, 0.1779], ["In", 0.75, 0.5, 0.1779], ["P", 0.125, 0.125, 0.1334], ["P", 0.375, 0.375, 0.1334], ["P", 0.125, 0.625, 0.1334], ["P", 0.375, 0.875, 0.1334], ["P", 0.625, 0.125, 0.1334], ["P", 0.875, 0.375, 0.1334], ["P", 0.625, 0.625, 0.1334], ["P", 0.875, 0.875, 0.1334], ["In", 0.0075, 0.9919, 0.089], ["In", 0.2549, 0.2436, 0.0884], ["In", 0.001, 0.4953, 0.0904], ["In", 0.2574, 0.7444, 0.0873], ["In", 0.4984, 0.0023, 0.0885], ["In", 0.7541, 0.2469, 0.0882], ["In", 0.4975, 0.5019, 0.0892], ["In", 0.7533, 0.7472, 0.0885], ["P", 0.1112, 0.3561, 0.0453], ["P", 0.3953, 0.1406, 0.043], ["P", 0.1318, 0.8699, 0.0411], ["P", 0.3881, 0.6278, 0.0406], ["P", 0.6308, 0.3814, 0.0452], ["P", 0.8913, 0.1247, 0.045], ["P", 0.6186, 0.8694, 0.0437], ["P", 0.8985, 0.6346, 0.047], ["In", 0.0243, 0.219, 0.9916], ["In", 0.267, 0.0058, 0.005], ["In", 0.0481, 0.7186, 0.9927], ["In", 0.247, 0.4886, 0.0121], ["In", 0.5036, 0.3025, 0.99], ["In", 0.7678, 0.9848, 0.0092], ["In", 0.5277, 0.7596, 0.9853], ["In", 0.7603, 0.5202, 0.0073], ["O", 0.7207, 0.0146, 0.6731], ["Ta", 0.785, 0.8078, 0.7465], ["Ta", 0.2967, 0.229, 0.9423], ["O", 0.2056, 0.9522, 0.9021], ["Ta", 0.8582, 0.9804, 0.5408], ["Ta", 0.8164, 0.1153, 0.9136], ["Ta", 0.8302, 0.6358, 0.6701], ["N", 0.237, 0.6293, 0.7144], ["N", 0.4656, 0.5525, 0.8582], ["O", 0.1557, 0.7134, 0.6505], ["N", 0.1824, 0.1221, 0.9623], ["O", 0.9262, 0.6612, 0.9526], ["Ta", 0.533, 0.2973, 0.5097], ["O", 0.0001, 0.2037, 0.5776], ["O", 0.6244, 0.7511, 0.505], ["O", 0.5826, 0.1621, 0.4775], ["Ta", 0.452, 0.7779, 0.497], ["N", 0.428, 0.9882, 0.7524], ["Ta", 0.7588, 0.6571, 0.8447], ["O", 0.9788, 0.0669, 0.5181], ["O", 0.9378, 0.3332, 0.6537], ["Ta", 0.0617, 0.5893, 0.8165], ["Ta", 0.5283, 0.7218, 0.6291], ["Ta", 0.5862, 0.5864, 0.5322], ["O", 0.2047, 0.0721, 0.7852], ["N", 0.9717, 0.1774, 0.9334], ["Ta", 0.8339, 0.421, 0.5231], ["Ta", 0.356, 0.6587, 0.8253], ["Ta", 0.1197, 0.5593, 0.6844], ["O", 0.8425, 0.8223, 0.6845], ["O", 0.9446, 0.9912, 0.8973], ["N", 0.4336, 0.6923, 0.9382], ["O", 0.319, 0.3485, 0.9799], ["O", 0.8512, 0.9611, 0.7501], ["O", 0.3511, 0.0673, 0.602], ["O", 0.1008, 0.8693, 0.4922], ["Ta", 0.3736, 0.3432, 0.7666], ["O", 0.9122, 0.684, 0.6198], ["O", 0.086, 0.3878, 0.5538], ["O", 0.692, 0.6643, 0.9762], ["O", 0.4614, 0.2189, 0.5549], ["N", 0.4171, 0.3443, 0.4748], ["Ta", 0.5068, 0.1056, 0.7873], ["Ta", 0.5564, 0.4423, 0.8256], ["O", 0.1465, 0.4033, 0.6931], ["N", 0.165, 0.6348, 0.4771], ["O", 0.5961, 0.8841, 0.6209], ["N", 0.5484, 0.4343, 0.9444], ["O", 0.9257, 0.2878, 0.5022], ["Ta", 0.4915, 0.8473, 0.7752], ["O", 0.3886, 0.8125, 0.4485], ["O", 0.4953, 0.6907, 0.7933], ["O", 0.0868, 0.5178, 0.6268], ["Ta", 0.105, 0.5075, 0.5099], ["Ta", 0.2934, 0.767, 0.6929], ["Sr", 0.1512, 0.8976, 0.8257], ["O", 0.4404, 0.1756, 0.9464], ["O", 0.0954, 0.8179, 0.5747], ["O", 0.5454, 0.9577, 0.817], ["O", 0.1036, 0.1131, 0.854], ["O", 0.5259, 0.5912, 0.6601], ["N", 0.2861, 0.7076, 0.878], ["O", 0.8239, 0.7507, 0.8868], ["Ta", 0.6943, 0.4073, 0.9158], ["Ta", 0.8392, 0.4507, 0.7879], ["Ta", 0.7497, 0.8851, 0.6416], ["N", 0.687, 0.5279, 0.8093], ["Ta", 0.3186, 0.838, 0.9192], ["O", 0.6437, 0.8451, 0.9312], ["O", 0.0505, 0.7348, 0.8028], ["N", 0.6363, 0.8449, 0.7453], ["O", 0.5986, 0.3548, 0.8686], ["Sr", 0.5685, 0.5879, 0.7334], ["O", 0.3191, 0.7808, 0.5309], ["O", 0.6992, 0.7219, 0.6441], ["N", 0.1125, 0.6146, 0.5542], ["O", 0.3883, 0.1274, 0.8335], ["O", 0.3826, 0.3046, 0.6312], ["O", 0.6288, 0.7661, 0.8527], ["O", 0.7108, 0.0201, 0.8798], ["O", 0.1403, 0.5688, 0.971], ["O", 0.5436, 0.4338, 0.5474], ["O", 0.8451, 0.3222, 0.813], ["O", 0.0031, 0.4941, 0.7762], ["O", 0.3621, 0.8881, 0.9715], ["O", 0.5123, 0.2948, 0.797], ["O", 0.1759, 0.2805, 0.6206], ["O", 0.2315, 0.9066, 0.7141], ["Ta", 0.0765, 0.0691, 0.9079], ["O", 0.8557, 0.8696, 0.9735], ["Ta", 0.244, 0.1867, 0.832], ["O", 0.8019, 0.7508, 0.7991], ["O", 0.8726, 0.3974, 0.577], ["O", 0.2166, 0.1945, 0.5451], ["Ta", 0.2612, 0.3016, 0.6732], ["O", 0.3333, 0.8127, 0.8064], ["O", 0.7652, 0.6542, 0.7228], ["O", 0.4248, 0.7729, 0.7238], ["N", 0.6985, 0.3468, 0.4996], ["O", 0.7743, 0.4967, 0.6562], ["O", 0.8397, 0.9216, 0.5963], ["O", 0.841, 0.8755, 0.4999], ["Sr", 0.56, 0.4145, 0.6249], ["O", 0.7188, 0.55, 0.8929], ["Ta", 0.0182, 0.3396, 0.6051], ["N", 0.2428, 0.1589, 0.6944], ["O", 0.0829, 0.5701, 0.8762], ["Ta", 0.1858, 0.6126, 0.915], ["O", 0.7459, 0.5599, 0.5305], ["O", 0.3799, 0.7727, 0.6431], ["O", 0.743, 0.0918, 0.9604], ["O", 0.7638, 0.2585, 0.9018], ["Ta", 0.7994, 0.749, 0.9436], ["N", 0.2464, 0.3173, 0.8002], ["O", 0.7335, 0.0632, 0.5401], ["O", 0.2279, 0.5775, 0.809], ["Ta", 0.7615, 0.0738, 0.7258], ["O", 0.1286, 0.1528, 0.4716], ["O", 0.4396, 0.4856, 0.7819], ["N", 0.951, 0.5082, 0.4921], ["O", 0.9732, 0.6065, 0.6975], ["O", 0.254, 0.2471, 0.8883], ["O", 0.296, 0.4919, 0.9183], ["N", 0.7752, 0.4167, 0.7361], ["Ta", 0.0645, 0.6823, 0.6048], ["Ta", 0.798, 0.3406, 0.6875], ["Ta", 0.0663, 0.2286, 0.5208], ["Ta", 0.1621, 0.7585, 0.524], ["O", 0.665, 0.2915, 0.6668], ["O", 0.7899, 0.4105, 0.9608], ["O", 0.4443, 0.9089, 0.8914], ["O", 0.8497, 0.1959, 0.7124], ["O", 0.4946, 0.937, 0.5039], ["O", 0.1723, 0.7611, 0.9413], ["N", 0.5253, 0.6676, 0.5763], ["O", 0.8962, 0.5731, 0.8345], ["N", 0.4746, 0.6085, 0.4893], ["O", 0.3661, 0.3763, 0.7103], ["O", 0.3956, 0.1835, 0.7511], ["Sr", 0.5374, 0.0198, 0.5677], ["Ta", 0.2809, 0.0517, 0.7356], ["Ta", 0.4483, 0.5445, 0.9161], ["O", 0.1564, 0.3596, 0.4892], ["Ta", 0.3198, 0.207, 0.5875], ["Ta", 0.6024, 0.9009, 0.8799], ["N", 0.6465, 0.1193, 0.7606]]}, "definitions": "The barrier for holes is the channel's valence edge less the insulator's, and that for electrons is the insulator's conduction edge less the channel's. By our own rule, the glass's valence edge passes over one filled level for every 20 anions, which in oxides usually puts it 0.2 to 0.7 eV under the highest, and with nitrogen can put it further. Its conduction edge passes over up to as many empty levels that are spread over fewer than ten atoms.", "run_times": ["r²SCAN and HSE06 on the channel's crystal in our DFT code (8 atoms): 28 s on 16 vCPUs (AMD EPYC).", "melt, quench and vibrations of the glass with PET-MAD, 6 runs (94 atoms): 1,046 to 1,447 s each on 4 vCPUs (Intel Xeon).", "r²SCAN relaxation of the glass in our DFT code, 6 runs (94 atoms): 222 to 1,419 s each on 16 vCPUs (Intel Xeon).", "levels of the glass in our DFT code, once with HSE06 and twice with dielectric-dependent PBE0, 6 runs (94 atoms): 174 to 689 s each on 16 vCPUs (AMD EPYC, Intel Xeon).", "melt and quench of the insulator on the channel with PET-MAD, 10 runs (234 atoms): 717 to 6,913 s each on 16 vCPUs (AMD EPYC, Intel Xeon).", "r²SCAN relaxation of the stack in our DFT code, 10 runs (234 atoms): 227 to 833 s each on 16 vCPUs (AMD EPYC, Intel Xeon)."]}